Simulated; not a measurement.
{"formula": "Y3SnN", "space_group": "Pm-3m", "property": "relaxed structure and formation energy", "method": {"name": "r²SCAN", "program": "dft", "known_error": "On compounds other than oxides and halides in our tests, it missed measured formation enthalpies by 0.06 eV per atom and volumes by 1.6% on average. Its competing phases and elements may have used any of our builds. Put on one zero, their energies agreed within 0.13 meV per atom in nine of ten, but about one magnetic run in fifty ended in another state."}, "notes": ["A learned potential took the relaxation's first steps, and DFT finished it. No distortion of lower symmetry was looked for, except any that an order of spins or orbitals brings, so the crystal may be unstable against one.", "The values with spin–orbit coupling rest on a further run, with no atom moved. All the others leave it out.", "The hull is built from a list of measured and predicted phases of these elements, in the same method. Most of those were relaxed by a learned potential and then loosely by DFT, which in a few left the potential's cell as it was.", "In our tests the cohesive energies of 22 transition metals missed by 0.4 eV per atom on average, and a compound carries its elements' errors in proportion.", "The states at the Fermi level are averaged over about 0.1 eV.", "The formation energy is relative to hcp Y (ferromagnetic in r²SCAN, unlike the real metal; the moments lower that metal by about 40 meV per Y atom), grey Sn and N₂ molecules.", "Our list of phases has no other structure of this formula, so none was compared."], "structure": {"cell": {"a": 4.791}, "sites": [["Y", "3c", 0, 0.5, 0.5], ["Sn", "1a", 0, 0, 0], ["N", "1b", 0.5, 0.5, 0.5]], "relaxed_in": "r²SCAN", "before_relaxation": {"source": "a calculated one from the Alexandria database", "space_group": "Pm-3m", "cell": {"a": 4.81}, "sites": [["Y", "3c", 0, 0.5, 0.5], ["Sn", "1a", 0, 0, 0], ["N", "1b", 0.5, 0.5, 0.5]]}}, "values": {"formation_energy_eV_per_atom": -1.202, "energy_above_hull_meV_per_atom": 44, "cohesive_energy_eV_per_atom": 5.28, "band_gap_eV": 0.0, "states_at_fermi_level_per_eV_per_atom": 0.54, "unenhanced_sommerfeld_coefficient_mJ_per_K2_per_mol_of_atoms": 1.27, "density_g_per_cm3": 6.03, "volume_Å3_per_atom": 22.0, "magnetic_order": "none", "formation_energy_with_spin_orbit_eV_per_atom": -1.203, "band_gap_with_spin_orbit_eV": 0.0, "states_at_fermi_level_with_spin_orbit_per_eV_per_atom": 0.54, "dimensions_of_bonding": 3, "is_polar": false, "nearest_neighbours_Å": {"Y–N": 2.4, "Y–Sn": 3.39}, "neighbours": {"Y": "2 N at 2.40 Å (180° apart), 8 Y at 3.39 Å and 4 Sn at 3.39 Å", "Sn": "12 Y at 3.39 Å [cuboctahedron]", "N": "6 Y at 2.40 Å [NY₆ octahedron]"}, "lowest_mixture_of_other_formulas": [{"formula": "Y5Sn3", "space_group": "P6_3/mcm", "share_of_atoms": 0.533, "formation_energy_eV_per_atom": -0.866, "structure_is_from": "the Materials Project"}, {"formula": "YN", "space_group": "Fm-3m", "share_of_atoms": 0.4, "formation_energy_eV_per_atom": -1.959, "structure_is_from": "the Materials Project"}, {"formula": "Y", "share_of_atoms": 0.067}], "energy_above_that_mixture_meV_per_atom": 44}, "notes_on_the_results": {"notes": ["The relaxed crystal is itself among the listed phases, one built by analogy with a form of Sm₃SnN.", "No lower state came from starting with parallel or opposed spins."]}, "run_times": {"relaxation_and_ground_state": ["r²SCAN single point, 11 runs: from 5 s (5 atoms, 500 k-points, light settings) to 19 s (10 atoms, 216 k-points, spin-polarised, light settings) on 4 vCPUs (AMD EPYC), summing to 1.8 min.", "r²SCAN relaxation (5 atoms, 500 k-points, 4 steps): 11 s on 4 vCPUs (AMD EPYC).", "r²SCAN single point with band energies (5 atoms, 500 k-points, bands at 85 k-points): 10 s on 4 vCPUs (AMD EPYC).", "r²SCAN single point with density of states (5 atoms, 256 k-points, 2,048-point k-mesh for the density of states): 11 s on 4 vCPUs (AMD EPYC).", "r²SCAN+SOC single point with density of states (5 atoms, 256 k-points, 2,048-point k-mesh for the density of states): 9 s on 16 vCPUs (AMD EPYC).", "Together these used 12 vCPU-minutes."]}}